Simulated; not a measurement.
{"compound": "Ti(C6H6NO)2(OtBu)2", "formula": "C20H30N2O4Ti", "g_per_mol": 410.3, "ligands_with_charges_guessed_from_their_bond_lengths": {"C6H6NO": "[O-]Cc1ccccn1, bound by 1 N and 1 O", "OtBu": "CC(C)(C)[O-], bound by 1 O"}, "crystal": "The start is a measured structure (at 168 K, Timothy J. Boyle et al., 2007, doi:10.1021/ic0618798; COD 4307347). As it's used here, it's in P2_1/c and is made of molecules, with 8 C20H30N2O4Ti in a primitive cell.", "method": "Plane-wave PAW DFT in VASP 6.6.1, at 520 eV, without spin–orbit coupling. rev-vdW-DF2 relaxed the crystal, with its cell and in its starting symmetry unless a mode at Γ proved clearly unstable, and the free molecule. r²SCAN-D4, r²SCAN+rVV10 and, in all but the dearest crystals, PBE0-D4 are single points on those structures. The compound is taken to stay this crystal and to evaporate whole: melting, other crystal forms, the loss of a ligand and decomposition weren't calculated, so a value doesn't show that it can be sublimed. Each molecule is in a cube that keeps it over 9 Å from its images, with a dipole correction. The crystal's k-mesh is 1×1×1 for its energies, in a primitive cell of 15.1×16.5×17.7 Å, and repeats over at least 10.5 Å for its relaxation. PBE0's exact exchange is cut off at 7 Å in both phases. No larger or smaller molecule was tried in the vapour. Its vibrations weren't calculated, so it has no vapour pressure, and the crystal's stability is untested.", "known_errors": ["In a check against measurements, rev-vdW-DF2 met our marks for enthalpies and temperatures, but missed our mark for changes between like compounds. They're mostly halides, carbonyls, cyclopentadienyls and β-diketonates, with no amide or alkoxide. Some vibrations, single points and gases' shapes were redone after its first scores.", "On 69 measured crystals the enthalpy's mean error was 13% in rev-vdW-DF2, 13% in r²SCAN-D4, 19% in r²SCAN+rVV10 and 11% in PBE0-D4, with biases of +8%, +3%, +17% and +3%. Part of that is the measurements', as two of one compound differ by 13% on average, in the 39 that have several. In rev-vdW-DF2 the change between 92 like pairs was off by 14 kJ/mol (81% of its mean size), with the right sign in 40 of the 53 changes of 10 kJ/mol or more.", "On 29, the kelvins at which a measured pressure is reached were off by 8%, 12%, 8% and 12%, in that order of methods, and the pressures by a mean 1.0, 1.6, 1.0 and 1.7 powers of ten. For the 16 metal-organics, hypothetical packings included, log10 of the calculated pressure over the measured one averaged +1.2, +1.9, +0.1 and +2.4, and 9 M(acac)3's entropies of sublimation were 12 to 20% too high, which r²SCAN+rVV10's high enthalpies offset.", "Hypothetical packings were off by 24% in 25 enthalpies and 15% in 6 temperatures, in rev-vdW-DF2. The worst temperature, ZrBr4's, was off by -44%.", "A second DFT program, our DFT code, repeated 44 early crystals' static energies on the same structures. It differed by a mean 1.5% in r²SCAN+rVV10, but was always lower in rev-vdW-DF2: by 4 to 7% for compounds with carbon, and by up to 18% for halides.", "In small crystals, 680 eV (six tested) or finer grids (five) moved the static energies by 0.6% at most. Another 3 Å on the least vacuum and the mesh's least repeat (eleven) moved them by up to 0.3%, or 2% in SbI3. A larger cell for the vibrations moved six crystals' entropies by up to 1.6%, and their lowest optical modes by up to 7%, but in 39 whose first cell had forces of over 0.04 eV/Å it moved the entropy by up to 6%, and in 17 of those a low mode by 10 to 58%. ", "For a random 30 early molecules of over 35 atoms, a longer search of the gas's shapes, from another seed, gained at most 0.6 kJ/mol (0.3% of the static energy). "], "spin": {"net_unpaired_electrons": "0", "about": "No other spin of the crystal's own molecule was calculated."}, "sublimation": [{"change": "Ti(C6H6NO)2(OtBu)2, crystal → Ti(C6H6NO)2(OtBu)2, gas", "static_energy_kJ_per_mol": {"rev-vdW-DF2": 148.8, "r²SCAN-D4": 138.7, "r²SCAN+rVV10": 156.2, "PBE0-D4": 135.4, "range": "20.8 kJ/mol, 14% of their mean size"}, "enthalpy_at_298_K_kJ_per_mol_guessed_as_2RT_less": {"rev-vdW-DF2": 143.9, "r²SCAN-D4": 133.7, "r²SCAN+rVV10": 151.2, "PBE0-D4": 130.4, "range": "20.8 kJ/mol, 15% of their mean size"}}], "parts_of_the_first_static_energy_kJ_per_mol": {"parting_the_rigid_molecules_in_rev-vdW-DF2": 161.8, "their_relaxing_in_the_gas_in_rev-vdW-DF2": -12.9, "the_D4_term_of_r²SCAN-D4": 84.6, "the_D4_term_of_PBE0-D4": 138.3}, "in_rev-vdW-DF2": {"mean_bonds_Å": {"measured": {"Ti–O": 1.855, "Ti–N": 2.262}, "relaxed_crystal": {"Ti–O": 1.89, "Ti–N": 2.276}, "gas": {"Ti–O": 1.882, "Ti–N": 2.294}}, "crystal": {"density_g_per_cm3": 1.263, "short_contacts_between_molecules_Å": {"O···H": 2.22, "C···H": 2.55, "H···H": 2.05, "Ti···C": 4.22}, "space_group": "P2_1/c", "hall_symbol": "-P 2ybc", "cell_Å_and_degrees": [15.051, 17.659, 16.538, 90.0, 100.872, 90.0], "fractional_sites": "Ti 0.3775 0.6905 0.3863; Ti 0.8206 0.8037 0.3247; O 0.2866 0.6569 0.2928; O 0.4983 0.6976 0.4492; O 0.3131 0.6523 0.4630; O 0.3542 0.7923 0.3859; O 0.7461 0.8395 0.2224; O 0.9340 0.7939 0.4027; O 0.7429 0.8381 0.3891; O 0.7984 0.7017 0.3196; N 0.4431 0.7046 0.2739; N 0.4406 0.5746 0.3783; N 0.9080 0.7929 0.2262; N 0.8869 0.9195 0.3286; C 0.5017 0.7261 0.1255; C 0.5283 0.4353 0.3898; C 0.5600 0.7399 0.2006; C 0.4399 0.4424 0.3451; C 0.4143 0.7006 0.1264; C 0.5718 0.4993 0.4272; C 0.5276 0.7295 0.2732; C 0.3987 0.5130 0.3415; C 0.3879 0.6892 0.2020; C 0.5261 0.5685 0.4197; C 0.2960 0.6602 0.2107; C 0.5651 0.6418 0.4571; C 0.1607 0.7009 0.4309; C 0.2217 0.6368 0.5656; C 0.1916 0.5610 0.4343; C 0.3857 0.9212 0.4262; C 0.3756 0.8804 0.2794; C 0.2354 0.8815 0.3413; C 0.2226 0.6378 0.4731; C 0.3380 0.8680 0.3583; C 0.9948 0.7750 0.0933; C 0.9815 0.0555 0.3481; C 0.0416 0.7631 0.1738; C 0.8996 0.0500 0.2921; C 0.9044 0.7968 0.0805; C 0.0150 0.9920 0.3937; C 0.9954 0.7717 0.2385; C 0.8551 0.9806 0.2838; C 0.8636 0.8068 0.1491; C 0.9652 0.9248 0.3828; C 0.7677 0.8334 0.1445; C 0.9928 0.8532 0.4301; C 0.7793 0.9373 0.4892; C 0.6407 0.9437 0.3769; C 0.6502 0.8476 0.4908; C 0.7961 0.6161 0.2067; C 0.7480 0.5759 0.3376; C 0.9119 0.6035 0.3384; C 0.7035 0.8916 0.4359; C 0.8141 0.6251 0.3006; H 0.5220 0.7369 0.0665; H 0.5624 0.3804 0.3974; H 0.6291 0.7607 0.2043; H 0.4020 0.3943 0.3144; H 0.3667 0.6909 0.0686; H 0.6399 0.4952 0.4639; H 0.5694 0.7425 0.3330; H 0.3295 0.5226 0.3089; H 0.2435 0.6977 0.1741; H 0.2855 0.6037 0.1804; H 0.5953 0.6322 0.5229; H 0.6223 0.6592 0.4270; H 0.1830 0.7557 0.4597; H 0.0896 0.6910 0.4357; H 0.1659 0.7039 0.3654; H 0.2689 0.5937 0.5968; H 0.1535 0.6237 0.5773; H 0.2430 0.6924 0.5930; H 0.1994 0.5609 0.3697; H 0.1201 0.5499 0.4372; H 0.2327 0.5145 0.4666; H 0.3571 0.9146 0.4825; H 0.3778 0.9808 0.4062; H 0.4583 0.9078 0.4413; H 0.3417 0.8428 0.2300; H 0.4486 0.8684 0.2905; H 0.3653 0.9395 0.2583; H 0.2016 0.8402 0.2957; H 0.2190 0.9389 0.3169; H 0.2084 0.8747 0.3983; H 0.0279 0.7674 0.0406; H 0.0189 0.1088 0.3555; H 0.1129 0.7466 0.1865; H 0.8702 0.0982 0.2551; H 0.8660 0.8053 0.0181; H 0.0788 0.9938 0.4377; H 0.0272 0.7614 0.3026; H 0.7917 0.9715 0.2404; H 0.7593 0.8886 0.1110; H 0.7213 0.7933 0.1049; H 0.9951 0.8650 0.4967; H 0.0637 0.8394 0.4249; H 0.8285 0.8981 0.5252; H 0.7521 0.9746 0.5320; H 0.8145 0.9726 0.4501; H 0.6794 0.9746 0.3372; H 0.6071 0.9852 0.4109; H 0.5883 0.9101 0.3370; H 0.5961 0.8135 0.4537; H 0.6191 0.8865 0.5296; H 0.6960 0.8092 0.5315; H 0.7253 0.6310 0.1808; H 0.8083 0.5574 0.1891; H 0.8407 0.6536 0.1792; H 0.7592 0.5841 0.4049; H 0.7576 0.5155 0.3251; H 0.6776 0.5917 0.3112; H 0.9602 0.6385 0.3125; H 0.9249 0.5435 0.3261; H 0.9245 0.6125 0.4055"}, "gas": {"Ti(C6H6NO)2(OtBu)2": {"search": "The learned potential OrbMol-v2 relaxed 32 shaken starts, with any groups turned, and no other isomer tried. DFT relaxed the shape that it has in the crystal's start, and the potential's lowest. The second ended lower, by 1.4 kJ/mol.", "ligand_atoms_at_bonding_distance": "Ti has 2 N and 4 O", "dipole_D": 6.3, "structure_Å": "Ti 0.083 -0.460 -0.028; O -1.794 -0.364 0.433; O 1.798 0.340 -0.434; O -0.176 -1.558 -1.467; O 0.741 -1.561 1.274; N -0.090 1.193 1.553; N -0.366 1.325 -1.398; C -0.567 3.032 3.574; C -0.605 3.441 -3.176; C 0.708 2.913 3.013; C -1.746 2.817 -2.660; C -1.592 2.215 3.109; C 0.650 2.984 -2.789; C 0.904 1.978 2.003; C -1.582 1.760 -1.773; C -1.314 1.299 2.090; C 0.732 1.915 -1.892; C -2.326 0.343 1.502; C 2.027 1.310 -1.400; C -1.412 -3.566 -0.989; C -0.173 -3.232 -3.162; C -2.235 -1.866 -2.658; C 2.803 -1.269 2.465; C 1.360 -3.319 2.759; C 2.591 -2.938 0.588; C -0.999 -2.553 -2.064; C 1.873 -2.269 1.767; H -0.756 3.759 4.367; H -0.699 4.277 -3.872; H 1.538 3.534 3.352; H -2.747 3.145 -2.941; H -2.600 2.279 3.525; H 1.563 3.446 -3.172; H 1.874 1.821 1.524; H -2.424 1.219 -1.337; H -2.659 -0.348 2.311; H -3.232 0.919 1.205; H 2.563 0.881 -2.278; H 2.681 2.127 -1.017; H -0.519 -4.035 -0.547; H -2.048 -4.357 -1.419; H -1.968 -3.056 -0.188; H 0.140 -2.490 -3.912; H -0.758 -4.019 -3.666; H 0.730 -3.687 -2.728; H -1.927 -1.114 -3.402; H -2.798 -1.364 -1.857; H -2.893 -2.598 -3.152; H 3.686 -1.779 2.883; H 2.267 -0.766 3.286; H 3.138 -0.510 1.742; H 0.824 -2.828 3.585; H 2.193 -3.906 3.178; H 0.664 -4.006 2.254; H 1.908 -3.633 0.075; H 3.471 -3.503 0.935; H 2.915 -2.175 -0.134"}}}, "run_times": ["r²SCAN single point on a molecule, to choose its spin, in VASP (57 atoms): 87 s on 16 vCPUs (AMD EPYC).", "rev-vdW-DF2 relaxation of a crystal and its cell in VASP, 2 runs (456 atoms): 4,162 to 10,978 s each on 32 vCPUs (AMD EPYC, Intel Xeon).", "single points on a crystal, up to r²SCAN+rVV10, in VASP (456 atoms): 2,394 s on 32 vCPUs (AMD EPYC).", "single points on a crystal, up to PBE0, in VASP (456 atoms): 7,207 s on 32 vCPUs (AMD EPYC).", "rev-vdW-DF2 single point on a molecule in its crystal's shape, in VASP, 2 runs (57 atoms): 206 to 251 s each on 16 vCPUs (AMD EPYC).", "a search of a molecule's shapes, with the learned potential OrbMol-v2 (57 atoms): 223 s on 8 vCPUs (AMD EPYC).", "rev-vdW-DF2 relaxation of a molecule in VASP, 2 runs (57 atoms): 1,199 to 1,228 s each on 16 vCPUs (AMD EPYC).", "single points on a molecule, up to r²SCAN+rVV10, in VASP (57 atoms): 884 s on 16 vCPUs (AMD EPYC).", "single points on a molecule, up to PBE0, in VASP (57 atoms): 464 s on 16 vCPUs (Intel Xeon)."]}